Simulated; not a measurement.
{"title": "The residual resistivity of CuAl2 (θ phase) with Hf on sites of Al, 11.9 for each 100 of all its sites, which is 18% of its Al sites", "composition, at.%": {"Cu": 33.3, "Al": 54.8, "Hf": 11.9}, "the perfect crystal": "CuAl2 (θ phase), I4/mcm (140)", "series": ["The residual resistivity of CuAl2 (θ phase) with Hf on sites of Al", "The residual resistivity of CuAl2 (θ phase) with defects, about 12 for each 100 of all the crystal's sites", "The residual resistivity of aluminides with Hf on sites of Al, about 12 for each 100 of all the crystal's sites"], "method": "The Kubo–Greenwood formula, summed by our own script on the levels and velocities of plane-wave PAW DFT in VASP 6.6.1, in r²SCAN, PBEsol and LDA, all on structures that PBEsol relaxed at 400 eV on 2×2×2 k-points. Each method has one self-consistent run on each cell, on 8 other inequivalent k-points, at 400 eV, with a Gaussian smearing of 0.1 eV and the PBE PAW datasets Al, Cu and Hf_pv. The runs have no spin, and no moments were tried. A periodic cell conducts perfectly by itself, so each one's conductivity, as a mean over directions, was summed with an added scattering rate η of 0.1 to 0.5 eV (a Lorentzian's half width), and fitted to 1/(ρ + aη) + cη. The result is the cells' mean ρ, and the extrapolation is our own. The atoms are at rest, so it leaves out phonons, as well as grain boundaries, surfaces, spin–orbit coupling and localisation beyond the cell.", "structures found by": "Three supercells of different shapes each had 70 Cu and 140 Al sites. In each, 25 random Al atoms were replaced by Hf. Each cell was shaken and relaxed on the learned potential PET-MAD, and PBEsol then relaxed its atoms and its cell. The disorder is frozen in, and wasn't annealed. We didn't calculate whether the crystal would hold so much, or would hold it in this form, so a real film may instead have other defects, clusters or a second phase.", "our tests": "We compared about 680 of our results with about 3 defects for each 100 sites, in PBEsol, with the dilute limit by another method and program, which they needn't match exactly. In hosts with ample carriers, about 530 defects with no spin gave a median of 0.99 times that limit, with four fifths between 0.78 and 1.22 times, and all between 0.3 and 2.5. Another 70 weak scatterers, whose limit is under 5 µΩ·cm, gave 0.8 to 2.3 times, and 34 that were run with spin 0.2 to 1.9. In semimetals and other hosts with few carriers, 46 gave 0.1 to 3.3 times. That leaves out the cases that we call unresolved and ten whose guests lay in another place, and no larger amount was compared. The functionals share these errors, so their spread is no bound on them.", "lab check": "This method narrowly passed its lab check on crystals. r²SCAN (or PBEsol, for three with moments) was off by a factor of 1.32 on average, where our limit for passing is 1.35, against the measured residual resistivities of 21 crystals with 2 to 26% of vacancies or solutes. It gave 0.6 to 1.3 times the measured value, but 3.5 times for one nitride whose perfect crystal is unstable. It put in the right order all ten pairs that differ only in amount, and whose measured values differ by over 20%. None had interstitials or exchanged atoms, and none was of NiAl, TiN, Ru, Mo, Rh or Ir.", "results": {"r²SCAN": {"the residual resistivity, in µΩ·cm": 102, "the same from each cell alone, µΩ·cm": [98.0, 105, 102], "the same from η of 0.2 to 0.6 eV, µΩ·cm": 103, "the same for the perfect crystal, which should give zero, µΩ·cm": 0.8, "states at the Fermi level, per eV and atom": 0.38, "the perfect crystal's states there": 0.29}, "PBEsol": {"the residual resistivity, in µΩ·cm": 97.5, "the same from each cell alone, µΩ·cm": [94.7, 100, 97.8], "the same from η of 0.2 to 0.6 eV, µΩ·cm": 98.3, "the same for the perfect crystal, which should give zero, µΩ·cm": 0.7, "states at the Fermi level, per eV and atom": 0.41, "the perfect crystal's states there": 0.31}, "LDA": {"the residual resistivity, in µΩ·cm": 97.1, "the same from each cell alone, µΩ·cm": [94.4, 99.8, 97.1], "the same from η of 0.2 to 0.6 eV, µΩ·cm": 98.0, "the same for the perfect crystal, which should give zero, µΩ·cm": 0.7, "states at the Fermi level, per eV and atom": 0.42, "the perfect crystal's states there": 0.31}}, "the methods' range, as % of their mean": 5, "the resistivity over the number of defects for each 100 of all the sites, µΩ·cm": {"r²SCAN": 8.6, "PBEsol": 8.2, "LDA": 8.2}, "each element's rough share of the states at the Fermi level within the atoms' spheres, in r²SCAN, %": {"Cu": 38, "Al": 21, "Hf": 42}, "the relaxed cells, in PBEsol": {"density, g/cm³": 6.32, "the perfect crystal's density, g/cm³": 4.49, "swelling over the perfect crystal with as many sites, % by volume (unsure by 0.5 points or more)": 3.8, "the largest principal strain of any cell against the perfect crystal, at equal volumes, % (unsure by up to 2 points)": 2.0, "rms move of the atoms from their sites, Å": 0.25, "shortest and typical distance from an atom of the first element to the nearest of the second, Å": {"Hf–Hf": [2.82, 3.12], "Hf–Cu": [2.57, 2.68], "Hf–Al": [2.72, 2.82], "Cu–Cu": [2.37, 2.43], "Cu–Al": [2.35, 2.48], "Al–Al": [2.6, 2.72]}}, "the first cell": {"vectors, Å": [[-11.913, -5.881, 4.913], [-6.191, 12.191, -4.964], [-2.908, -9.03, -12.365]], "atoms, Å": [["Al", -16.94, -1.79, -9.9], ["Al", -16.37, -7.31, -7.28], ["Al", -15.81, -4.8, -9.97], ["Al", -16.92, -3.89, -7.54], ["Al", -13.88, 1.5, -12.42], ["Al", -13.04, -4.32, -9.7], ["Al", -12.86, -1.8, -12.47], ["Al", -14.04, -0.61, -9.9], ["Al", -9.97, -0.84, -12.34], ["Al", -10.07, 1.22, -14.96], ["Al", -10.98, 2.31, -12.38], ["Al", -12.78, -9.79, -4.96], ["Al", -13.22, -7.98, -7.39], ["Al", -14.09, -6.81, -4.93], ["Al", -9.73, -6.86, -7.41], ["Al", -10.02, -5.02, -9.78], ["Al", -11.2, -3.82, -7.42], ["Al", -7.95, 1.07, -12.42], ["Al", -7.12, -4.01, -9.89], ["Al", -7.12, -2.01, -12.33], ["Al", -8.19, -1.03, -9.85], ["Al", -7.96, -4.96, -7.39], ["Al", -12.89, 2.4, -9.86], ["Al", -6.62, -7.88, -7.31], ["Al", -7.9, -6.75, -4.9], ["Al", -5.18, -2.16, -9.69], ["Al", -4.01, -5.17, -9.87], ["Al", -4.96, -3.9, -7.36], ["Al", -10.78, -7.96, -4.98], ["Al", -15.97, -0.69, -7.43], ["Al", -15.93, 1.33, -10.0], ["Al", -17.05, 2.39, -7.56], ["Al", -14.11, 1.27, -7.43], ["Al", -12.9, -1.72, -7.33], ["Al", -10.95, 4.27, -9.9], ["Al", -9.96, 1.03, -9.87], ["Al", -10.89, 2.26, -7.47], ["Al", -13.63, -10.65, -2.33], ["Al", -6.91, 2.12, -10.02], ["Al", -8.09, 5.24, -10.03], ["Al", -9.87, -6.82, -2.7], ["Al", -10.02, -4.93, -5.05], ["Al", -11.21, -3.95, -2.83], ["Al", -8.02, 1.03, -7.52], ["Al", -6.89, -3.88, -4.98], ["Al", -7.03, -2.06, -7.48], ["Al", -8.16, -0.93, -5.11], ["Al", -17.12, -1.67, -4.98], ["Al", -4.02, -0.93, -7.44], ["Al", -15.98, -4.83, -4.93], ["Al", -4.92, -1.99, -4.97], ["Al", -9.94, 5.27, -7.53], ["Al", -3.75, -4.97, -4.98], ["Al", -4.82, -3.92, -2.6], ["Al", -14.07, -4.86, -2.53], ["Al", -12.86, -7.94, -2.63], ["Al", -2.1, -0.75, -4.93], ["Al", -9.98, -6.92, 0.0], ["Al", -16.07, -0.74, -2.57], ["Al", -16.04, 1.45, -5.01], ["Al", -17.09, 2.5, -2.48], ["Al", -7.89, -4.93, -2.62], ["Al", -13.09, 2.21, -4.9], ["Al", -12.8, 4.21, -7.51], ["Al", -13.6, 4.87, -4.99], ["Al", -14.12, 1.14, -2.56], ["Al", -13.06, -3.87, -0.09], ["Al", -13.08, -1.9, -2.72], ["Al", -14.24, -0.76, -0.06], ["Al", -10.45, -1.49, -2.19], ["Al", -9.97, 1.08, -5.12], ["Al", -11.09, 2.27, -2.42], ["Al", -8.09, 7.35, -7.58], ["Al", -7.01, 1.88, -4.81], ["Al", -7.1, 4.57, -7.53], ["Al", -8.15, 5.12, -4.89], ["Al", -11.18, -1.8, 0.33], ["Al", -15.9, 5.36, -2.3], ["Al", -10.43, -4.28, -0.24], ["Al", -10.97, -3.68, 2.52], ["Al", -7.81, -4.75, 0.07], ["Al", -6.82, -2.13, -2.71], ["Al", -8.21, -0.8, 0.1], ["Al", -4.05, -1.0, -2.41], ["Al", -4.14, 1.12, -5.11], ["Al", -5.06, 1.88, -2.64], ["Al", -2.11, 1.01, -2.49], ["Al", -7.25, 8.16, -4.85], ["Al", -7.05, 10.22, -7.36], ["Al", -1.85, -0.93, -0.01], ["Al", -14.01, 7.32, -2.26], ["Al", -13.11, 2.16, -0.09], ["Al", -12.85, 4.27, -2.45], ["Al", -9.95, 5.08, -2.5], ["Al", -10.0, 7.05, -5.09], ["Al", -11.25, 8.38, -2.42], ["Al", -10.14, 1.04, 0.04], ["Al", -14.05, -6.86, -9.96], ["Al", -8.13, 7.11, -2.42], ["Al", -6.95, 1.9, -0.23], ["Al", -11.13, -3.97, -12.3], ["Al", -4.25, 5.16, -2.51], ["Al", -16.09, 1.26, -0.05], ["Al", -10.58, -7.93, -9.89], ["Al", -9.89, -10.89, -9.78], ["Al", -8.09, -5.05, -12.4], ["Al", -7.0, -10.19, -10.32], ["Al", -7.94, -6.85, -10.03], ["Al", -17.2, -7.92, -9.93], ["Al", -12.98, -1.85, 2.47], ["Al", -5.17, -3.99, -12.37], ["Al", -13.7, -10.73, -7.36], ["Al", -18.81, -3.77, -9.92], ["Al", -19.0, -1.68, -12.37], ["Al", -20.14, -0.69, -9.9], ["Cu", -17.76, -5.86, -8.65], ["Cu", -6.12, -0.06, -11.08], ["Cu", -14.73, -2.73, -11.04], ["Cu", -14.76, -2.78, -8.64], ["Cu", -12.0, 0.27, -13.69], ["Cu", -12.0, 0.33, -11.24], ["Cu", -15.07, -9.0, -6.1], ["Cu", -14.9, -8.91, -3.73], ["Cu", -11.92, -6.29, -8.61], ["Cu", -11.95, -6.1, -6.26], ["Cu", -9.09, -3.03, -11.08], ["Cu", -9.08, -3.08, -8.63], ["Cu", -8.64, -8.78, -6.14], ["Cu", -14.94, 3.32, -8.66], ["Cu", -6.02, -5.86, -8.61], ["Cu", -5.89, -5.84, -6.13], ["Cu", -17.97, 0.34, -8.69], ["Cu", -17.96, 0.42, -6.22], ["Cu", -15.17, -2.75, -6.28], ["Cu", -15.16, -2.79, -3.78], ["Cu", -12.1, 0.35, -8.73], ["Cu", -12.06, 0.43, -6.22], ["Cu", -8.99, 3.01, -11.09], ["Cu", -8.86, 3.17, -8.69], ["Cu", -11.99, -6.02, -3.8], ["Cu", -11.91, -5.98, -1.32], ["Cu", -8.94, -3.02, -6.18], ["Cu", -8.93, -2.94, -3.68], ["Cu", -6.06, -0.01, -8.7], ["Cu", -6.07, -0.09, -6.26], ["Cu", -5.83, -5.9, -3.74], ["Cu", -12.1, 6.4, -6.27], ["Cu", -2.91, -2.85, -6.16], ["Cu", -2.81, -2.85, -3.73], ["Cu", -18.04, 0.6, -3.84], ["Cu", -6.15, 6.38, -6.26], ["Cu", -15.16, 3.42, -6.27], ["Cu", -15.1, 3.36, -3.75], ["Cu", -14.95, -2.81, -1.35], ["Cu", -3.03, 3.06, -3.76], ["Cu", -11.92, 0.28, -3.6], ["Cu", -12.15, 0.06, -1.22], ["Cu", -8.68, 3.11, -6.26], ["Cu", -9.02, 2.92, -3.74], ["Cu", -11.87, -5.86, 1.16], ["Cu", -11.83, -5.78, 3.56], ["Cu", -8.62, -2.87, -1.22], ["Cu", -8.95, -2.89, 1.25], ["Cu", -6.07, -0.13, -3.82], ["Cu", -6.15, -0.18, -1.34], ["Cu", -9.16, 9.25, -6.18], ["Cu", -9.28, 9.02, -3.76], ["Cu", -14.98, 3.18, -1.34], ["Cu", -17.87, -5.82, -11.14], ["Cu", -12.02, 6.39, -3.79], ["Cu", -11.89, 6.3, -1.29], ["Cu", -12.28, 0.22, 1.24], ["Cu", -15.15, -8.81, -8.68], ["Cu", -9.02, 2.88, -1.19], ["Cu", -11.85, -6.14, -11.08], ["Cu", -6.24, 6.17, -3.74], ["Cu", -9.11, -2.93, -13.47], ["Cu", -11.84, -11.87, -8.62], ["Cu", -11.85, -11.88, -6.1], ["Cu", -8.94, -9.09, -11.26], ["Cu", -8.53, -8.81, -8.73], ["Cu", -3.16, 3.17, -1.35], ["Cu", -6.06, -5.89, -11.16], ["Cu", -9.03, 3.22, -16.09], ["Cu", -8.97, 3.05, -13.63], ["Hf", -5.11, -8.12, -9.86], ["Hf", -14.45, -5.33, -7.41], ["Hf", -11.37, -2.07, -9.98], ["Hf", -9.91, 5.33, -12.36], ["Hf", -13.13, -3.92, -5.14], ["Hf", -14.2, -0.57, -4.97], ["Hf", -10.01, -0.85, -7.53], ["Hf", -18.75, -1.88, -7.48], ["Hf", -11.06, -1.85, -4.95], ["Hf", -5.49, 2.31, -7.43], ["Hf", -18.33, 3.19, -5.06], ["Hf", -10.95, 4.12, -5.11], ["Hf", -8.58, 0.48, -2.58], ["Hf", -5.24, 4.07, -5.01], ["Hf", -16.97, -3.6, -12.37], ["Hf", -5.67, -2.68, -0.06], ["Hf", -14.01, -4.93, -12.37], ["Hf", -12.84, -9.61, -9.82], ["Hf", -7.0, 3.97, -2.41], ["Hf", -17.14, 4.2, -0.02], ["Hf", -8.14, -0.82, -14.77], ["Hf", -15.78, -0.56, -12.27], ["Hf", -10.92, -9.55, -7.41], ["Hf", -3.91, 0.91, -0.15], ["Hf", -3.84, -6.81, -12.41]]}, "run_times": ["relaxations with the learned potential PET-MAD, and not DFT, 4 runs (210 atoms): 43 to 106 s each on 4 vCPUs (AMD EPYC).", "PBEsol relaxation, in VASP, 10 runs (210 atoms): 405 to 9,067 s each on 32 vCPUs (AMD EPYC, Intel Xeon).", "r²SCAN single point with optical matrix elements, in VASP, 6 runs (210 atoms): 1,344 to 4,250 s each on 32 vCPUs (AMD EPYC, Intel Xeon).", "PBEsol single point with optical matrix elements, in VASP, 6 runs (210 atoms): 1,406 to 3,792 s each on 32 vCPUs (AMD EPYC, Intel Xeon).", "LDA single point with optical matrix elements, in VASP, 6 runs (210 atoms): 1,144 to 4,353 s each on 32 vCPUs (AMD EPYC)."]}